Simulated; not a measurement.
{"formula": "Y5GeTe5", "space_group": "C2/m", "property": "relaxed structure and formation energy", "method": {"name": "r²SCAN+rVV10", "program": "dft"}, "notes": ["A learned potential took the relaxation's first steps, and DFT finished it. No distortion of lower symmetry was looked for, except any that an order of spins or orbitals brings, so the crystal may be unstable against one.", "The values with spin–orbit coupling rest on a further run, with no atom moved. All the others leave it out.", "The hull is built from a list of measured and predicted phases of these elements, in the same method. Most of those were relaxed by a learned potential and then loosely by DFT, which in a few left the potential's cell as it was.", "In our tests the cohesive energies of 22 transition metals missed by 0.4 eV per atom on average, and a compound carries its elements' errors in proportion.", "The states at the Fermi level are averaged over about 0.1 eV.", "A label such as Y1 counts that element's sites, in the structure's order.", "The formation energy is relative to hcp Y (ferromagnetic in r²SCAN+rVV10, unlike the real metal; the moments lower that metal by about 40 meV per Y atom), diamond Ge and trigonal Te.", "Our list of phases has no other structure of this formula, so none was compared."], "values": {"formation_energy_eV_per_atom": -1.603, "energy_above_hull_meV_per_atom": 0, "cohesive_energy_eV_per_atom": 5.08, "band_gap_eV": 0.0, "states_at_fermi_level_per_eV_per_atom": 0.22, "unenhanced_sommerfeld_coefficient_mJ_per_K2_per_mol_of_atoms": 0.52, "density_g_per_cm3": 5.69, "volume_Å3_per_atom": 30.66, "magnetic_order": "none", "formation_energy_with_spin_orbit_eV_per_atom": -1.596, "band_gap_with_spin_orbit_eV": 0.0, "states_at_fermi_level_with_spin_orbit_per_eV_per_atom": 0.22, "dimensions_of_bonding": 3, "is_polar": false, "nearest_neighbours_Å": {"Y–Ge": 2.87, "Y–Te": 3.01}, "neighbours": {"Y1": "2 Ge at 3.05 Å and 4 Te (2 at 3.07 and 2 at 3.08 Å)", "Y2 and Y3": "1 Ge at 2.87 to 2.88 Å and 5 Te at 3.01 to 3.17 Å", "Ge": "6 Y (2 at 2.87, 2 at 2.88 and 2 at 3.05 Å) [octahedron]", "Te1": "4 Y (2 at 3.01 and 2 at 3.02 Å)", "Te2": "5 Y (2 at 3.05, 2 at 3.07 and 1 at 3.11 Å)", "Te3": "5 Y at 3.05 to 3.17 Å"}, "lowest_mixture_of_other_formulas": [{"formula": "Y3GeTe2", "space_group": "C2/m", "share_of_atoms": 0.545, "formation_energy_eV_per_atom": -1.526, "structure_is_by_analogy": true}, {"formula": "Y2Te3", "space_group": "Fddd", "share_of_atoms": 0.455, "formation_energy_eV_per_atom": -1.685, "structure_is_from": "the Materials Project"}], "energy_above_that_mixture_meV_per_atom": -5}, "structure": {"cell": {"a": 13.63, "b": 6.091, "c": 8.575, "beta": 108.66}, "sites": [["Y", "2a", 0, 0, 0], ["Y", "4i", 0.3433, 0, 0.16], ["Y", "4i", 0.3439, 0, 0.6822], ["Ge", "2b", 0, 0.5, 0], ["Te", "2d", 0, 0.5, 0.5], ["Te", "4i", 0.1644, 0, 0.8258], ["Te", "4i", 0.1713, 0, 0.3365]], "relaxed_in": "r²SCAN+rVV10", "before_relaxation": {"source": "a calculated one from the Alexandria database", "space_group": "C2/m", "cell": {"a": 13.714, "b": 6.122, "c": 8.623, "beta": 108.66}, "sites": [["Y", "2a", 0, 0, 0], ["Y", "4i", 0.3432, 0, 0.1598], ["Y", "4i", 0.3439, 0, 0.682], ["Ge", "2b", 0, 0.5, 0], ["Te", "2d", 0, 0.5, 0.5], ["Te", "4i", 0.1642, 0, 0.8255], ["Te", "4i", 0.1714, 0, 0.3361]]}}, "notes_on_the_results": {"notes": ["Through its 4 Te, Y1 shares edges with 2 Y, and corners with 12 Y (Y–Te–Y 86 to 179°). Through its 5 Te, Y2 shares edges with 6 Y, and corners with 7 Y (Y–Te–Y 83 to 180°). Through its 5 Te, Y3 shares edges with 5 Y, and corners with 9 Y (Y–Te–Y 83 to 180°). That count leaves out Ge.", "The relaxed crystal is itself among the listed phases, one from Alexandria.", "No lower state came from starting with parallel spins."], "on_the_method": {"known_error": "On compounds with a large volume per atom in our tests, it missed measured formation enthalpies by 0.06 eV per atom and volumes by 1.7% on average. Its competing phases and elements may have used any of our builds. Put on one zero, their energies agreed within 0.13 meV per atom in nine of ten, but about one magnetic run in fifty ended in another state."}}, "run_times": {"relaxation_and_ground_state": ["The learned potential PET-MAD, first guess at the structure, which DFT may not use (11 atoms): 19 s on 4 vCPUs (AMD EPYC).", "r²SCAN+rVV10 single point (11 atoms, 30 k-points, spin-polarised): 23 s on 4 vCPUs (AMD EPYC).", "r²SCAN+rVV10 single point, 4 runs (11 atoms): from 7 s (108 k-points, light settings) to 13 s (288 k-points) on 16 vCPUs (AMD EPYC), summing to 39 s.", "r²SCAN+rVV10 relaxation (11 atoms, 120 k-points, 6 steps): 16 s on 16 vCPUs (AMD EPYC).", "r²SCAN+rVV10 single point with band energies (11 atoms, 135 k-points, bands at 196 k-points): 18 s on 16 vCPUs (AMD EPYC).", "r²SCAN+rVV10 single point with density of states (11 atoms, 60 k-points, 480-point k-mesh for the density of states): 11 s on 16 vCPUs (AMD EPYC).", "r²SCAN+rVV10+SOC single point with density of states (11 atoms, 60 k-points, 480-point k-mesh for the density of states): 41 s on 16 vCPUs (AMD EPYC).", "Together these used 36 vCPU-minutes."]}}